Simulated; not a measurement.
{"formula": "CaSi(BO3)2", "space_group": "R-3", "property": "point defect", "of": {"defect": "Al on Si's site"}, "method": {"name": "HSE06 supercell at one k-point, with the atoms held where r²SCAN left them after a search in PBEsol, and corrected for its size", "program": "VASP 6.6.1, with our DFT code for the band gap and the permittivities, and pydefect 0.10.1 for the correction", "known_error": "Only two deep acceptors' levels were checked, which were 0.06 and 0.13 eV deeper than measured; it binds localised holes less deeply than our study in r²SCAN, by up to 2 eV in the widest gaps."}, "notes": ["Charges from +3 to −1 were calculated, in a supercell of 110 atoms whose images lie 10.6 Å apart. There, at one mean-value k-point, away from Γ, VASP relaxed 17 defect structures with PBEsol, and then, with r²SCAN, the best at each charge that the defect held. A relaxation stops, often at its first step in the second functional, once it is predicted to gain under 4 meV more in the first or 8 meV in the second, and that gain is counted. One that runs out of steps may have up to 50 meV left. The size correction (after Kumagai and Oba) uses a static permittivity of 7.3 to 9.0 by axis.", "This Al has no valence electron left to give once the defect's charge is −1, so at +1 the further holes are on the host's atoms. Only the nearest neighbours are listed, so longer bonds may be left out.", "The remaining notes are on the crystal's structure and ground state.", "The gap in r²SCAN is typically 20 to 30% too narrow, by our tests."], "caution": "Some of these results are doubtful; see the notes after them.", "structure": {"cell": {"a": 4.616, "c": 15.314}, "sites": [["Ca", "3a", 0, 0, 0], ["Si", "3b", 0, 0, 0.5], ["B", "6c", 0, 0, 0.2307], ["O", "18f", 0.0102, 0.4048, 0.9016]], "relaxed_in": "r²SCAN", "starting_structure": "a calculated one from the Open Quantum Materials Database"}, "values": {"host_band_gap_eV": 7.85, "stable_charges": null, "transition_levels": [{"charges": "+2/+1", "above_valence_band_eV": null, "below_conduction_band_eV": null}, {"charges": "+1/-1", "above_valence_band_eV": null, "below_conduction_band_eV": null}]}, "ground_state": {"method": "r²SCAN", "program": "our DFT code", "energy_above_hull_meV_per_atom": 68, "magnetic_order": "none"}, "notes_on_the_results": {"notes": ["VASP then ran HSE06 on four of the defect's structures and on the perfect cell, with the atoms held. Those are the states that were stable in r²SCAN or might become so, and the hybrid hasn't tested any other charge. The valence-band top is the perfect cell's highest level, moved by r²SCAN's step from its k-point to the true top, and the gap of 7.9 eV is HSE06's by our DFT code.", "The study in r²SCAN has these doubts. The closed shell at a charge of +1 came out unstable beside a stable open one, from whose structure it wasn't started. So a lower form or spin of it may have been missed, and its energy and levels aren't settled. By this method a hole also traps itself in the perfect crystal, by 0.94 eV, so no more than the rest of its depth binds it to the defect. The hybrid ran only on its structures, so a level beside a charge of +1 isn't settled here either.", "As the Fermi level rises through the gap, the defect's charge seems to go from +2 to +1, then −1. (+2/+1) isn't settled, and came out 0.35 eV above the valence-band top and 7.50 eV below the conduction-band bottom. (+1/−1) isn't settled, and came out 1.11 eV above the valence-band top and 6.75 eV below the conduction-band bottom. It takes more than one electron at once (negative U), and there the charge 0 lies 0.17 eV higher.", "Counting from the valence-band top, the study from r²SCAN's energies, in the same gap, has (+2/0) unsettled at 0.44 eV; (0/−1) at 1.76 eV. That study's energy at a charge of 0 isn't plain r²SCAN's, whose self-interaction tends to spread a carrier. The trapped hole's energy is taken from its orbital, as calculated in the same structure without that carrier. Not all of that study's levels are settled.", "At a charge of −1, it has 6 O at 1.89 Å, where Si had 6 O at 1.79 Å. At a charge of +1, it has 6 O at 1.79 to 2.13 Å, where Si had 6 O at 1.79 Å, and lies 0.3 Å off the site, and one B atom has moved 1.0 Å away from the defect's site, and two O have formed a bond of 1.50 Å. At a charge of +2, with one unpaired electron and 81% of the atoms' spin on two O, it has 5 O at 1.75 to 2.00 Å, where Si had 6 O at 1.79 Å (of which 1 O is now 2.32 Å away), and lies 0.4 Å off the site, and one O atom has moved 1.1 Å off its site, and two O have formed a bond of 1.46 Å.", "At a charge of +2, HSE06 leaves a force of 1.1 eV/Å, net of any in the perfect cell, on an atom, so that state might gain up to some tenths of an eV by relaxing. With self-interaction taken out, the study in r²SCAN traps a hole 1.76 eV from the valence-band top, at a charge of 0. Methods can differ by half an eV or more on such a carrier, even on one structure.", "HSE06 often makes so wide a gap too narrow, by a few tenths of an eV or, in the widest, by over 2 eV, so levels may lie further from one edge or both than is given, and one just inside the true gap may be missed."]}, "run_times": {"this_property": ["Our DFT code, r²SCAN single point (10 atoms, 100 k-points): 5 s on 4 vCPUs (AMD EPYC).", "Our DFT code, HSE06 single point with band energies (10 atoms, 4×4×4 k-mesh, bands at 2 k-points): 29 s on 16 vCPUs (AMD EPYC).", "Our DFT code, r²SCAN single point with band energies (10 atoms, 200 k-points, bands at 4 k-points): 9 s on 4 vCPUs (AMD EPYC).", "Our DFT code, r²SCAN DFPT Γ-point phonons, permittivity and Born charges with their ground state (10 atoms, 100 k-points, further k-points of its own for the field's response): 13 s on 16 vCPUs (AMD EPYC).", "pydefect, finite-size charge corrections, 26 runs: 2 to 4 s each on 4 vCPUs, summing to 73 s.", "Its runs, timed or not, include those on the perfect crystal, and the semilocal search for the defect's structures."]}}